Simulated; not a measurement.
{"formula": "Rb3Pm2SmO6", "space_group": "C2/m", "property": "refractive index and optical absorption", "method": {"name": "r²SCAN by independent particles, moved to HSE06's gap, without excitons, local fields, phonons or spin–orbit coupling", "program": "our DFT code", "known_error": "We have no test with 4f electrons held in the core, and in our tests on 54 other crystals with direct gaps over 1.2 eV, it missed the refractive index measured below the gap by 3% on average."}, "notes": ["The 4f electrons of Pm and Sm are held in the core, so every transition from or to them is missing, and the real crystal can absorb light below these onsets.", "Coordinates of k are in the reciprocal axes of the conventional cell.", "The remaining notes are on the crystal's structure and ground state.", "Pm and Sm are calculated as trivalent, with their 4f electrons held in the core, so those moments and levels are left out. Their PAW files are pslibrary's, regenerated with an added f projector that was set by agreement with VASP.", "Sm's empty 4f level may really lie below the conduction band, and narrow the gap.", "The gap in r²SCAN is usually too narrow, unless a real 4f level lies inside it."], "values": {"refractive_index_at_long_wavelengths": 1.85, "electronic_permittivity": 3.43, "refractive_index_at_589_nm": 1.88, "refractive_index_at_589_nm_by_polarisation": {"perpendicular to the ab plane": 1.83, "along a": 1.91, "along b": 1.91}, "birefringence_at_long_wavelengths": 0.077, "birefringence_at_589_nm": 0.084, "abbe_number": 37, "onset_of_direct_absorption_at_1_per_μm_eV": 5.0, "onset_above_band_gap_eV": 0.1, "onset_of_direct_absorption_at_10_per_μm_eV": 5.36, "direct_absorption_at_589_nm_per_μm": 0, "efficiency_of_an_ideal_solar_cell_0.5_μm_thick_by_direct_absorption_percent": 0.0}, "structure": {"cell": {"a": 6.239, "b": 10.807, "c": 6.87, "beta": 107.62}, "sites": [["Rb", "2a", 0, 0, 0], ["Rb", "4g", 0, 0.3336, 0], ["Pm", "4h", 0, 0.1667, 0.5], ["Sm", "2d", 0, 0.5, 0.5], ["O", "4i", 0.2289, 0, 0.6807], ["O", "8j", 0.2259, 0.3343, 0.6807]], "relaxed_in": "r²SCAN", "starting_structure": "a calculated one from the Alexandria database"}, "ground_state": {"method": "r²SCAN", "program": "our DFT code", "energy_above_hull_meV_per_atom": 0, "magnetic_order_without_4f_moments": "none"}, "notes_on_the_results": {"notes": ["Every transition is moved up by 0.99 eV, which makes the least direct gap 4.97 eV, as in HSE06. The band gap in HSE06 is 4.90 eV, and without phonons nothing is absorbed between the two.", "The transition across r²SCAN's least direct gap, at the zone-boundary point k = (0.5, 0.5, −0.5), is allowed: its Kane energy 2|p|²/m is 1.58 eV, as a mean over polarisations. That is summed over the 4 transitions within about 0.03 eV of the lowest.", "The polarisations' onsets lie close together: their spread, from where one reaches 1 per μm to where all do, is 0.01 eV.", "Up to 12 eV, the mean ε₂, smoothed by 0.1 eV, has peaks of 3.3 at 7.5 eV and 4.8 at 9.7 eV.", "The onsets share the error of HSE06's gap. In our tests on crystals other than halides to which it gave 4 to 6 eV, HSE06 missed 14 measured band gaps by 0.4 eV on average, nearly always too narrow, and 28 edges of absorption by as much, either way."]}, "run_times": {"this_property": ["Our DFT code, HSE06 single point with band energies (12 atoms, 3×3×3 k-mesh, bands at 7 k-points): 83 s on 16 vCPUs (Intel Xeon).", "Our DFT code, r²SCAN single point with independent-particle optics, 2 runs (12 atoms, 100 k-points): 37 s (1 k-point for the optics, 39 empty bands) and 31 min (59 empty bands, k·p interpolation between the k-points) on 4 vCPUs (Intel Xeon).", "Together these used 2.5 vCPU-hours."]}}